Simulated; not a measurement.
{"formula": "MgTiO3", "space_group": "R3c", "property": "relaxed structure and formation energy", "method": {"name": "r²SCAN", "program": "dft", "known_error": "On oxides and halides in our tests, it missed measured formation enthalpies by 0.07 eV per atom and volumes by 1% on average. Its competing phases and elements may have used one too. Put on one zero, their energies agreed within 0.13 meV per atom in nine of ten, but about one magnetic run in fifty ended in another state."}, "notes": ["A learned potential took the relaxation's first steps, and DFT finished it. No distortion of lower symmetry was looked for, except any that an order of spins or orbitals brings, so the crystal may be unstable against one.", "The hull is built from a list of measured and predicted phases of these elements, in the same method. Most of those were relaxed by a learned potential and then loosely by DFT, which in a few left the potential's cell as it was.", "In our tests the cohesive energies of 22 transition metals missed by 0.4 eV per atom on average, and a compound carries its elements' errors in proportion.", "The formation energy is relative to hcp Mg, ω-Ti (lower in r²SCAN than its usual form) and O₂ molecules.", "In a wide-gap oxide of Ti, V, Nb, Ta, Mo or W, the gap in r²SCAN is typically 0 to 15% below the measured edge of absorption, by our tests."], "values": {"formation_energy_eV_per_atom": -3.219, "energy_above_hull_meV_per_atom": 21, "cohesive_energy_eV_per_atom": 6.2, "band_gap_eV": 3.89, "gap_is_direct": false, "least_direct_gap_eV": 4.06, "density_g_per_cm3": 3.92, "volume_Å3_per_atom": 10.19, "magnetic_order": "none", "dimensions_of_bonding": 3, "is_polar": true, "nearest_neighbours_Å": {"Ti–O": 1.85, "Mg–O": 2.05}, "neighbours": {"Mg": "6 O (3 at 2.05 and 3 at 2.14 Å) [MgO₆ octahedron, angles 78 to 105°]", "Ti": "6 O (3 at 1.85 and 3 at 2.14 Å) [TiO₆ octahedron, uneven bonds, angles 78 to 102°]", "O": "2 Ti at 1.85 and 2.14 Å and 2 Mg at 2.05 and 2.14 Å"}, "shortest_distances_of_other_pairs_Å": {"Mg–Ti": 2.94, "Mg–Mg": 3.72, "Ti–Ti": 3.72}, "lowest_mixture_of_other_formulas": [{"formula": "MgTi2O5", "space_group": "Cmcm", "share_of_atoms": 0.533, "formation_energy_eV_per_atom": -3.275, "structure_is_from": "the Materials Project"}, {"formula": "Mg2TiO4", "space_group": "P4_122", "share_of_atoms": 0.467, "formation_energy_eV_per_atom": -3.159, "structure_is_from": "the Materials Project"}], "energy_above_that_mixture_meV_per_atom": 1}, "measured": ["Measured on MgTiO3 (geikielite, R-3): band gap 3.7 eV.", "Measured on MgTiO3 (R-3): band gap 3.7 eV (298 K).", "Measured on MgTiO3 (geikielite, rhombohedral, R-3): density 3.896 g/cm³ (X-ray).", "Measured on MgTiO3 (R-3): density 3.91 g/cm³ (single crystal, synthetic crystals, specific gravity).", "Measured on MgTiO3 (R-3): density 3.89 g/cm³.", "Measured on MgTiO3 (R-3): formation enthalpy -1570 kJ/mol (298 K, Kubaschewski's thermochemical tables).", "Measured on MgTiO3 (geikielite, rhombohedral, R-3): formation enthalpy -1573 kJ/mol (298 K).", "Measured on MgTiO3 (R-3): formation enthalpy -1573.6 kJ/mol.", "Measured on MgTiO3 (R-3): volume 10.25 Å³/atom (diffraction).", "Measured on MgTiO3 (R-3): volume 10.26 Å³/atom (diffraction)."], "structure": {"cell": {"a": 5.069, "c": 13.74}, "sites": [["Mg", "6a", 0, 0, 0], ["Ti", "6a", 0, 0, 0.2141], ["O", "18b", 0.0426, 0.3465, 0.2735]], "relaxed_in": "r²SCAN", "before_relaxation": {"source": "a calculated one from the Materials Cloud three-dimensional crystals database, as copied in the data set Massive Atomic Diversity", "space_group": "R3c", "cell": {"a": 5.07, "c": 13.694}, "sites": [["Mg", "6a", 0, 0, 0], ["Ti", "6a", 0, 0, 0.2146], ["O", "18b", 0.0447, 0.3463, 0.2746]]}}, "notes_on_the_results": {"notes": ["Through its 6 O, Mg shares a face with 1 Ti, edges with 3 Ti, and corners with 6 Mg (Mg–O–Mg 125°) and 3 Ti. Through its 6 O, Ti shares a face with 1 Mg, edges with 3 Mg, and corners with 3 Mg and 6 Ti (Ti–O–Ti 137°).", "The crystal lies 21 meV per atom above another structure of this formula, a measured one (COD 9003758) in space group R-3. That structure has a formation energy of −3.241 eV per atom and 10.2 Å³ per atom, and is listed with 10 atoms in its primitive cell. On its own mesh of k-points, that structure's gap is 4.1 eV in r²SCAN.", "No moments survive from a start with parallel spins.", "The band gap is indirect, from a point near k = (0, 0, 0.38) to a point near k = (0.34, 0.31, 0.03). The least direct gap lies at a point near k = (0.33, 0.33, 0). Here k is in the reciprocal axes of the conventional cell."]}, "run_times": {"relaxation_and_ground_state": ["r²SCAN single point, 2 runs (10 atoms): 5 s (108 k-points, spin-polarised) and 6 s (432 k-points) on 4 vCPUs (AMD EPYC).", "r²SCAN relaxation (10 atoms, 108 k-points, 4 steps): 5 s on 4 vCPUs (AMD EPYC).", "r²SCAN single point with band energies, 3 runs (10 atoms, 108 k-points): from 4 s (bands at 15 k-points) to 6 s (bands at 66 k-points) on 4 vCPUs (AMD EPYC), summing to 15 s.", "Together these used 2.1 vCPU-minutes."]}}